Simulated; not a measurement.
{"formula": "HfNi2B4", "space_group": "Immm", "property": "optical response and colour of a metal", "method": {"name": "r²SCAN", "program": "dft", "known_error": "In our tests on 21 metals, its reflectance near 633 nm missed the measured one by 4 percentage points in the median, but by 19 to 28 in copper, TiN and AuAl₂, and in an earlier test by 38 in VN."}, "notes": ["The spectrum is that of independent particles, without local fields or spin–orbit coupling. The free electrons' damping isn't calculated, but taken as 0.1 eV. The transitions between bands are smeared by 0.1 eV, and their lifetimes, which would smooth peaks and dips, are left out.", "A reflectance is a flat surface's at normal incidence, and the colour is that of its mirror reflection in daylight. They and ε are means over polarisations. The film is free-standing and has that mean ε, and the sunlight is AM1.5G. The sphere is far smaller than the wavelength, and a value for a range is a mean over photon energy.", "These are the figures of the magnetic order that is given, and can change much with that order. The plasma energy and colour can be far off if the moments are false.", "The lowest plasmon is taken as the first energy at which ε₁ rises through zero with an ε₂ under 2, or under 5 if that zero is sharp. The strongest peak of energy loss can lie far higher. Over 8 eV ε₁ often grazes zero, so the plasmon can be many eV wide, and another zero could have counted. Its energy hasn't been tested against measurement."], "caution": "The crystal's structure or ground state is in some doubt; see the notes after the results.", "structure": {"cell": {"a": 3.055, "b": 3.262, "c": 12.513}, "sites": [["Hf", "2a", 0, 0, 0], ["Ni", "4j", 0.5, 0, 0.1905], ["B", "4i", 0, 0, 0.425], ["B", "4j", 0.5, 0, 0.3528]], "relaxed_in": "r²SCAN", "starting_structure": "a calculated one from the Alexandria database"}, "values": {"unscreened_plasma_energy_of_free_electrons_eV": 3.67, "least_unscreened_plasma_energy_over_polarisations_eV": 3.29, "polarisation_of_plasmon_and_onset": "along b", "lowest_plasmon_eV": 21.61, "interband_onset_eV": null, "reflectance_percent": {"450 nm": 42, "550 nm": 49, "633 nm": 54, "650 nm": 55}, "permittivity_at_633_nm": {"ε1": 0.03, "ε2": 21}, "interband_ε2": {"0.5 eV": 46, "0.75 eV": 31, "1 eV": 26, "1.25 eV": 23, "1.5 eV": 28, "2 eV": 20, "3 eV": 11, "5 eV": 10}, "colour_CIELAB": {"L*": 76, "a*": 2, "b*": 8, "C*": 9}, "sunlight_absorbed_by_an_opaque_piece_percent": 47, "daylight_through_a_10_nm_film_percent": 28, "width_of_hyperbolic_range_eV": 0.0, "absorption_of_a_small_sphere_in_water_um2_per_um3": {"400 to 700 nm": 16, "700 to 1350 nm": 5.0}, "mean_interband_ε2_from_800_to_2500_nm": 29}, "ground_state": {"method": "r²SCAN", "program": "dft", "energy_above_hull_meV_per_atom": 106, "magnetic_order": "ferromagnetic", "kind_of_order_is_decided_in_this_method": false}, "notes_on_the_results": {"notes": ["The free electrons' plasma energy is 3.67 eV (3.3 along a, 3.9 along b and 3.7 along c). The plasmon is given for light polarised along b, where the crystal conducts best. That polarisation's ε₁ first rises through zero at 1.04 eV, but with an ε₂ of 29 that is too damped to count as a plasmon. The lowest zero that is sharp, or has little loss, is the plasmon at 21.61 eV.", "Up to 8 eV, the mean ε₂ of the transitions between bands has a local peak of 12 at 5.2 eV. For light polarised along b, the ε₂ of the transitions between bands is already over 1 at 0.3 eV, the lowest energy that is looked at, so no onset is given. A clear window, in which it stays under 1 just above the plasmon, is looked for only where the plasmon lies under 5 eV.", "At 633 nm, by axis, ε is −1.3 + 21i along a, 0.17 + 22i along b and 1.2 + 19i along c. Depending on the polarisation, it reflects 56% along a, 55% along b and 52% along c, a contrast of 4 points.", "The absorption of a small sphere of it in water has no strong, clear peak between 0.5 and 5 eV, but rises to 35 μm² per μm³ by 5 eV. The sphere's plasmon needs ε₁ near −3.5 and a small ε₂.", "From 5.40 eV to 8 eV, the highest that is looked at, ε₁ is negative for one polarisation and positive for another, and that is the widest of several such stretches. But to count as hyperbolic it has to be larger in size than ε₂ in both, and no such range is 0.05 eV wide. Within that stretch it comes nearest at 6.45 eV, where ε is 0.43 + 8.1i along a, −1.3 + 9.2i along b and 0.99 + 7.3i along c.", "The remaining notes are on the crystal's structure and ground state.", "The magnetic order is undecided, since the lowest states are too close to rank with confidence. DFT often gives a metal weak moments that the real one lacks, so this one's may not be real."]}, "run_times": {"this_property": ["r²SCAN single point with independent-particle optics (7 atoms, 1,600 k-points, 76 bands, k·p interpolation between the k-points, spin-polarised): 2.2 min on 16 vCPUs (Intel Xeon)."]}}